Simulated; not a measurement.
{"material": "Pd(111) on Al₂O₃(0001) (corundum structure)", "family": "metal films on oxides and halides", "design": {"metal": "Pd(111)", "substrate": "Al2O3(0001)"}, "interface": "Pd(111) on Al₂O₃(0001) (corundum structure)", "metal_structure": "fcc", "model": "A clean film on a clean face, at 0 K. It is strained to a common cell with at least six of its atoms to a layer, and never to a smaller one or a multiple of that, even where the two lattices match, so it usually meets the face at many different sites. The work of adhesion is the work to part them, or twice the metal's surface energy if that is less. The contact angle follows from it by the Young–Dupré equation.", "method": "r²SCAN+rVV10 with PAW at 450 eV, in the DFT code. The learned potential PET-MAD searched for the face's reconstruction and the film's placing, and DFT relaxed the lowest that it found, with the ceramic's lower half held and the film's outer layers rigid. There is no dipole correction. Each material's crystal and surface energy, and an insulator's band edges, were calculated once beforehand, and aren't among this design's timed runs.", "check_against_measurements": {"summary": "The work of adhesion was compared with published wetting, mostly read at second hand (Harding 1970, Ogino 1973, Li 1992, Gladkikh 2015, and others). Nearly all is of liquid drops, whose works were divided by 0.78, the median ratio of the liquids' measured tensions to the calculated surface energies. On 46 pairs, changes were 0.73 J/m² off, against 0.84 for predicting none, but changes of substrate alone were no better than predicting none, and Fe, Co and Ni on silica came out about 1 J/m² too low. So the least change is supported only for a change of metal. A single contact angle, fitted to all pairs, does better, at 0.60. Pairs that reacted in the laboratory were left out, though some are allowed here, such as Ti on MgO. The angle was not scored, and the height and the barrier are unchecked. Three pairs that were found later, on Y₂O₃ and BaTiO₃, were missed by 0.4 to 0.6 J/m², and leave those figures nearly as they are. Only 16 of the listed crystals were compared, so the rest are unchecked, as are films of Sb, Bi and compounds.", "properties": {"work of adhesion": {"bar": "missed, with an error in a change of 0.73 J/m² where at most 0.45 was allowed, and 73% of signs right where 80% were needed", "least_change_taken_as_resolved": "0.8 J/m²"}}, "failed": {"a work of adhesion's change between two substrates": "an error in a change of 0.68 J/m², against a bar of 0.45 and 0.60 for predicting no change"}}, "known_limit": "The work to part is the strained film's, while the metal's surface energy is the unstrained one. The contact angle, the cap on the work of adhesion and any interface energy therefore mix the two, and may be biased where the strain changes the film's area by over 5%, as it does in this cell. The size of that bias wasn't calculated.", "work_of_adhesion_J_per_m2": 1.31, "work_to_part_J_per_m2": 1.31, "work_to_part_before_sides_relax_J_per_m2": 1.6, "work_to_part_by_PET_MAD_J_per_m2": 0.91, "given_back_as_sides_relax_J_per_m2": {"film": 0.05, "ceramic": 0.25}, "contact_angle_degrees": 108, "metal_surface_energy_J_per_m2": 1.89, "ceramic_surface_energy_mean_of_both_faces_J_per_m2": 2.13, "first_layer_above_highest_ceramic_atom_angstrom": 2.17, "first_layer_to_nearest_ceramic_atom": {"Pd–Al": {"least_angstrom": 2.43, "mean_angstrom": 2.8, "film_atoms": 13, "film_atoms_near_the_least": 6, "near_means_within_angstrom": 0.35}, "Pd–O": {"least_angstrom": 2.55, "mean_angstrom": 2.79, "film_atoms": 13, "film_atoms_near_the_least": 10, "near_means_within_angstrom": 0.35}}, "in_the_top_angstrom_of_a_cell_of_the_bare_face": "1 Al and 3 O", "area_angstrom2": 78.2, "film_principal_strains": [-0.0421, -0.0421], "angle_as_laid_between_film_shortest_in_plane_bond_and_face_shortest_repeat_degrees": 13.9, "k_mesh": [3, 3, 1], "electron_barrier_with_HSE06_edges_eV": 5.84, "ceramic_HSE06_gap_on_its_mesh_eV": 8.16, "barrier_range_over_the_middle_atoms_eV": 0.22, "barrier_definition": "The bulk's HSE06 conduction edge, lined up on the electrostatic potential at the slab's middle atoms, less the slab's r²SCAN+rVV10 Fermi level. The range is the span of those atoms' line-ups. That span is between single sites of a thin, relaxed slab, and isn't the mean's error. In 173 test designs the innermost atoms alone moved the mean by at most about 0.25 eV.", "bulk_HSE06_and_r2SCAN_edges_seconds_on_16_CPUs": 27, "structure_relaxed_by_PET_MAD": {"cell_angstrom": [[9.504, 0.0, 0.0], [-4.752, 8.231, 0.0], [0.0, 0.0, 27.289]], "elements": ["Al", "Al", "Al", "Al", "O", "O", "O", "O", "O", "O", "O", "O", "O", "O", "O", "O", "Al", "Al", "Al", "Al", "Al", "Al", "Al", "Al", "O", "O", "O", "O", "O", "O", "O", "O", "O", "O", "O", "O", "Al", "Al", "Al", "Al", "Al", "Al", "Al", "Al", "O", "O", "O", "O", "O", "O", "O", "O", "O", "O", "O", "O", "Al", "Al", "Al", "Al", "Al", "Al", "Al", "Al", "O", "O", "O", "O", "O", "O", "O", "O", "O", "O", "O", "O", "Al", "Al", "Al", "Al", "Pd", "Pd", "Pd", "Pd", "Pd", "Pd", "Pd", "Pd", "Pd", "Pd", "Pd", "Pd", "Pd", "Pd", "Pd", "Pd", "Pd", "Pd", "Pd", "Pd", "Pd", "Pd", "Pd", "Pd", "Pd", "Pd", "Pd", "Pd", "Pd", "Pd", "Pd", "Pd", "Pd", "Pd", "Pd", "Pd", "Pd", "Pd", "Pd", "Pd", "Pd", "Pd", "Pd", "Pd", "Pd", "Pd", "Pd", "Pd", "Pd", "Pd", "Pd", "Pd"], "positions_angstrom": [[-0.002, 2.741, 5.5], [-2.378, 6.857, 5.5], [4.75, 2.741, 5.5], [2.374, 6.857, 5.5], [3.876, 1.307, 5.658], [1.5, 5.422, 5.658], [8.628, 1.307, 5.658], [6.252, 5.422, 5.658], [1.678, 2.702, 5.659], [-0.698, 6.817, 5.659], [6.43, 2.702, 5.659], [4.054, 6.817, 5.659], [1.569, 0.101, 5.658], [-0.807, 4.216, 5.658], [6.321, 0.101, 5.658], [3.945, 4.216, 5.658], [4.75, 8.229, 6.536], [7.127, 4.114, 6.536], [-0.002, 8.229, 6.536], [2.374, 4.114, 6.536], [2.375, 1.37, 6.803], [-0.002, 5.486, 6.803], [7.127, 1.37, 6.803], [4.751, 5.486, 6.803], [-1.479, 8.226, 7.804], [0.897, 4.111, 7.804], [3.273, 8.226, 7.804], [5.649, 4.111, 7.804], [-1.635, 2.836, 7.804], [-4.011, 6.952, 7.804], [3.118, 2.836, 7.804], [0.742, 6.952, 7.804], [0.735, 1.281, 7.804], [-1.641, 5.396, 7.804], [5.487, 1.281, 7.804], [3.111, 5.396, 7.804], [-0.0, 2.744, 8.661], [-2.376, 6.859, 8.661], [4.752, 2.744, 8.661], [2.376, 6.859, 8.661], [-0.002, -0.001, 9.163], [-2.376, 4.118, 9.161], [4.754, -0.003, 9.161], [2.373, 4.115, 9.16], [1.473, 2.731, 9.98], [-0.91, 6.85, 9.97], [6.227, 2.741, 9.99], [3.85, 6.855, 10.0], [-0.729, 4.018, 9.976], [-3.113, 8.132, 9.994], [4.018, 4.024, 9.986], [1.652, 8.144, 9.986], [-0.741, 1.468, 9.994], [-3.128, 5.587, 9.989], [4.015, 1.469, 9.983], [1.637, 5.592, 9.975], [2.38, 1.368, 10.976], [-0.002, 5.49, 10.966], [7.131, 1.376, 10.982], [4.744, 5.483, 10.983], [0.006, 2.749, 11.249], [-2.375, 6.854, 11.252], [4.751, 2.741, 11.248], [2.367, 6.861, 11.256], [0.875, 1.423, 12.142], [-1.509, 5.531, 12.113], [5.629, 1.437, 12.15], [3.223, 5.541, 12.156], [3.091, 0.031, 12.132], [0.715, 4.164, 12.115], [7.838, 0.042, 12.159], [5.444, 4.154, 12.145], [3.177, 2.64, 12.127], [0.784, 6.778, 12.109], [7.94, 2.658, 12.148], [5.548, 6.759, 12.171], [4.758, 8.238, 12.596], [7.12, 4.119, 12.573], [0.002, 8.238, 12.589], [2.373, 4.097, 12.588], [4.068, 11.042, 14.782], [6.627, 11.67, 14.958], [4.811, 13.571, 14.769], [2.99, 15.478, 14.816], [5.915, 9.162, 14.822], [9.22, 12.31, 14.793], [7.378, 14.2, 14.778], [5.546, 16.092, 14.944], [8.452, 9.793, 14.829], [2.259, 12.95, 14.971], [9.95, 14.833, 14.752], [12.829, 8.507, 14.796], [11.01, 10.392, 14.782], [4.437, 9.56, 17.16], [7.0, 10.195, 17.241], [5.154, 12.097, 17.198], [3.358, 14.013, 17.212], [1.513, 15.9, 17.162], [9.563, 10.834, 17.171], [7.744, 12.734, 17.192], [5.919, 14.611, 17.197], [8.827, 8.306, 17.202], [12.114, 11.452, 17.197], [10.286, 13.372, 17.217], [8.472, 15.265, 17.146], [11.39, 8.93, 17.22], [4.81, 8.092, 19.542], [7.369, 8.725, 19.542], [5.542, 10.624, 19.542], [3.714, 12.524, 19.542], [1.886, 14.423, 19.542], [9.928, 9.358, 19.542], [8.1, 11.257, 19.542], [6.273, 13.157, 19.542], [4.445, 15.056, 19.542], [12.487, 9.991, 19.542], [10.659, 11.89, 19.542], [8.831, 13.79, 19.542], [7.004, 15.689, 19.542], [4.079, 11.046, 21.789], [6.638, 11.679, 21.789], [4.81, 13.579, 21.789], [2.983, 15.478, 21.789], [5.907, 9.147, 21.789], [9.197, 12.312, 21.789], [7.369, 14.212, 21.789], [5.542, 16.111, 21.789], [8.466, 9.78, 21.789], [2.252, 12.946, 21.789], [9.928, 14.845, 21.789], [12.852, 8.514, 21.789], [11.025, 10.413, 21.789]]}, "structure_relaxed_by_DFT": {"cell_angstrom": [[9.504, 0.0, 0.0], [-4.752, 8.231, 0.0], [0.0, 0.0, 27.289]], "elements": ["Al", "Al", "Al", "Al", "O", "O", "O", "O", "O", "O", "O", "O", "O", "O", "O", "O", "Al", "Al", "Al", "Al", "Al", "Al", "Al", "Al", "O", "O", "O", "O", "O", "O", "O", "O", "O", "O", "O", "O", "Al", "Al", "Al", "Al", "Al", "Al", "Al", "Al", "O", "O", "O", "O", "O", "O", "O", "O", "O", "O", "O", "O", "Al", "Al", "Al", "Al", "Al", "Al", "Al", "Al", "O", "O", "O", "O", "O", "O", "O", "O", "O", "O", "O", "O", "Al", "Al", "Al", "Al", "Pd", "Pd", "Pd", "Pd", "Pd", "Pd", "Pd", "Pd", "Pd", "Pd", "Pd", "Pd", "Pd", "Pd", "Pd", "Pd", "Pd", "Pd", "Pd", "Pd", "Pd", "Pd", "Pd", "Pd", "Pd", "Pd", "Pd", "Pd", "Pd", "Pd", "Pd", "Pd", "Pd", "Pd", "Pd", "Pd", "Pd", "Pd", "Pd", "Pd", "Pd", "Pd", "Pd", "Pd", "Pd", "Pd", "Pd", "Pd", "Pd", "Pd", "Pd", "Pd"], "positions_angstrom": [[-0.002, 2.741, 5.5], [-2.378, 6.857, 5.5], [4.75, 2.741, 5.5], [2.374, 6.857, 5.5], [3.876, 1.307, 5.658], [1.5, 5.422, 5.658], [8.628, 1.307, 5.658], [6.252, 5.422, 5.658], [1.678, 2.702, 5.659], [-0.698, 6.817, 5.659], [6.43, 2.702, 5.659], [4.054, 6.817, 5.659], [1.569, 0.101, 5.658], [-0.807, 4.216, 5.658], [6.321, 0.101, 5.658], [3.945, 4.216, 5.658], [4.75, 8.229, 6.536], [7.127, 4.114, 6.536], [-0.002, 8.229, 6.536], [2.374, 4.114, 6.536], [2.375, 1.37, 6.803], [-0.002, 5.486, 6.803], [7.127, 1.37, 6.803], [4.751, 5.486, 6.803], [-1.479, 8.226, 7.804], [0.897, 4.111, 7.804], [3.273, 8.226, 7.804], [5.649, 4.111, 7.804], [-1.635, 2.836, 7.804], [-4.011, 6.952, 7.804], [3.118, 2.836, 7.804], [0.742, 6.952, 7.804], [0.735, 1.281, 7.804], [-1.641, 5.396, 7.804], [5.487, 1.281, 7.804], [3.111, 5.396, 7.804], [0.0, 2.744, 8.661], [-2.376, 6.859, 8.661], [4.752, 2.744, 8.661], [2.376, 6.859, 8.661], [-0.0, -0.0, 9.131], [-2.375, 4.118, 9.129], [4.754, -0.002, 9.129], [2.374, 4.115, 9.129], [1.476, 2.735, 9.987], [-0.908, 6.855, 9.976], [6.229, 2.746, 9.998], [3.851, 6.858, 10.004], [-0.733, 4.017, 9.981], [-3.116, 8.133, 9.999], [4.014, 4.022, 9.992], [1.647, 8.144, 9.99], [-0.738, 1.467, 9.998], [-3.125, 5.583, 9.993], [4.019, 1.465, 9.992], [1.64, 5.588, 9.981], [2.382, 1.368, 10.964], [-0.001, 5.49, 10.954], [7.132, 1.377, 10.967], [4.744, 5.482, 10.967], [0.008, 2.751, 11.239], [-2.372, 6.851, 11.239], [4.751, 2.742, 11.24], [2.364, 6.861, 11.242], [0.877, 1.423, 12.134], [-1.507, 5.532, 12.107], [5.633, 1.441, 12.147], [3.222, 5.544, 12.152], [3.089, 0.025, 12.135], [0.712, 4.164, 12.114], [7.836, 0.042, 12.143], [5.439, 4.153, 12.145], [3.18, 2.638, 12.126], [0.787, 6.776, 12.106], [7.945, 2.66, 12.149], [5.55, 6.754, 12.153], [4.757, 8.232, 12.556], [7.119, 4.121, 12.562], [0.006, 8.239, 12.575], [2.372, 4.098, 12.572], [4.062, 11.044, 14.686], [6.63, 11.68, 14.898], [4.813, 13.572, 14.669], [2.987, 15.482, 14.708], [5.913, 9.173, 14.733], [9.226, 12.313, 14.688], [7.385, 14.202, 14.685], [5.54, 16.087, 14.884], [8.449, 9.795, 14.735], [2.263, 12.949, 14.915], [9.952, 14.833, 14.677], [12.823, 8.508, 14.72], [11.008, 10.388, 14.684], [4.442, 9.565, 17.065], [7.002, 10.192, 17.153], [5.15, 12.1, 17.112], [3.365, 14.02, 17.124], [1.517, 15.899, 17.063], [9.565, 10.838, 17.073], [7.748, 12.737, 17.106], [5.922, 14.608, 17.111], [8.826, 8.309, 17.115], [12.116, 11.451, 17.113], [10.284, 13.377, 17.134], [8.47, 15.268, 17.053], [11.396, 8.936, 17.134], [4.811, 8.09, 19.453], [7.369, 8.723, 19.453], [5.542, 10.622, 19.453], [3.714, 12.522, 19.453], [1.886, 14.421, 19.453], [9.928, 9.356, 19.453], [8.1, 11.256, 19.453], [6.273, 13.155, 19.453], [4.445, 15.054, 19.453], [12.487, 9.989, 19.453], [10.659, 11.889, 19.453], [8.832, 13.788, 19.453], [7.004, 15.688, 19.453], [4.08, 11.044, 21.7], [6.638, 11.678, 21.7], [4.811, 13.577, 21.7], [2.983, 15.476, 21.7], [5.907, 9.145, 21.7], [9.197, 12.311, 21.7], [7.369, 14.21, 21.7], [5.542, 16.11, 21.7], [8.466, 9.778, 21.7], [2.252, 12.944, 21.7], [9.928, 14.843, 21.7], [12.853, 8.512, 21.7], [11.025, 10.411, 21.7]]}, "notes_on_the_results": {"warnings": ["The ceramic's top, from which the height is taken, is at its highest Al, and 0.29 Å above the bare face's. Of the atoms in its outer 1 Å, 4 of 4 Al have risen by 0.28 to 0.29 Å. The rest have kept their heights within 0.1 Å."]}, "run_times": ["search of a film's placings with PET-MAD (132 atoms): 52 s on 16 vCPUs (AMD EPYC).", "r²SCAN+rVV10 relaxation of a slab, 5 runs (52 to 132 atoms): 77 to 317 s each on 16 vCPUs (AMD EPYC, Intel Xeon).", "r²SCAN+rVV10 levels of a slab (132 atoms): 113 s on 16 vCPUs (AMD EPYC)."]}